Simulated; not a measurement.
{"formula": "Ba2NiPd", "space_group": "R3m", "property": "Bader charges", "method": {"name": "r²SCAN+rVV10, with Bader's analysis of the density", "program": "our DFT code", "known_error": "In our tests on over 100 crystals, our DFT code's and VASP's mean charges of an element differed by 0.01 e in the median, and by about 0.3 e at most, in perchlorates, where our DFT code's match a calculation with all the electrons."}, "notes": ["Sites are numbered by element in the order of the structure's list, and are given only where an element's atoms differ by 0.05 e or more.", "A Bader charge is not an oxidation state: in a salt it's usually smaller, and in an alloy it also counts how the atoms share the space.", "Our own script averages the atoms' charges, and gives any maximum of the density on a bond between two like atoms of a non-metal or metalloid to those atoms.", "Electrons between the atoms, as in an electride, count as an atom's unless the density has a maximum there."], "caution": "The crystal's structure or ground state is in some doubt; see the notes after the results.", "structure": {"cell": {"a": 4.368, "c": 25.119}, "sites": [["Ba", "3a", 0, 0, 0], ["Ba", "3a", 0, 0, 0.1633], ["Ni", "3a", 0, 0, 0.4148], ["Pd", "3a", 0, 0, 0.7485]], "relaxed_in": "r²SCAN+rVV10", "starting_structure": "a calculated one from the Alexandria database"}, "values": {"mean_charges_e": {"Ba": 0.8, "Ni": -0.54, "Pd": -1.05}, "charges_of_unlike_sites_e": {"Ba1": 0.84, "Ba2": 0.76}, "mean_basin_volumes_Å3": {"Ba": 45.4, "Ni": 20.8, "Pd": 26.8}}, "ground_state": {"method": "r²SCAN+rVV10", "program": "our DFT code", "energy_above_hull_meV_per_atom": 86, "magnetic_order": "ferromagnetic", "kind_of_order_is_decided_in_this_method": false}, "notes_on_the_results": {"notes": ["The remaining notes are on the crystal's structure and ground state.", "The crystal's relaxation began in space group Cm with 4 atoms in the primitive cell, and ended within 0.03 Å of the higher symmetry of space group R3m.", "The magnetic order is undecided, since the lowest states are too close to rank with confidence. DFT often gives a metal weak moments that the real one lacks, so this one's may not be real."]}, "run_times": {"this_property": ["Our DFT code, r²SCAN+rVV10 single point with Bader charges (4 atoms, 1,600 k-points, spin-polarised): 3.1 min on 16 vCPUs (Intel Xeon)."]}}